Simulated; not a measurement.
{"formula": "PbSO4", "space_group": "Pnma", "property": "relaxed structure and ground state", "method": {"name": "r²SCAN", "program": "VASP 6.6.1", "in_general": "The crystal is relaxed with density functional theory in VASP, a plane-wave PAW code, using r²SCAN, a meta-GGA functional, with spin. DFT starts from a learned potential's guess (PET-MAD or PET-OMat) where that lies near the starting structure, and from the starting structure too where the guess goes far. A few collinear magnetic orders are tried wherever a moment survives, and the relaxation keeps the starting symmetry unless such an order lowers it. All this is at 0 K, for perfectly ordered crystals, without zero-point energy, spin–orbit coupling, a Hubbard U or long-range dispersion forces. VASP gives the energies, forces and stresses, and our own optimiser moves the atoms and the cell, with the stress corrected for the finite cutoff.", "caveats": ["Spin–orbit coupling, which is left out, may narrow this gap. In our tests on 186 insulators with lead, pooled over methods from PBE and r²SCAN to hybrids and G₀W₀, it took 0.3 eV off the gap in the median, and up to 1.4."]}, "values": {"volume_Å3_per_atom": 13.31, "density_g_per_cm3": 6.31, "formation_energy_eV_per_atom": -1.586, "cohesive_energy_eV_per_atom": 4.41, "band_gap_eV": 4.69, "least_direct_gap_eV": 4.93, "magnetic_order": "none"}, "structure": {"cell": {"a": 8.454, "b": 5.413, "c": 6.979}, "sites": [["Pb", "4c", 0.1902, 0.25, 0.1688], ["S", "4c", 0.065, 0.25, 0.6826], ["O", "4c", 0.1959, 0.25, 0.5417], ["O", "4c", 0.4091, 0.25, 0.9081], ["O", "8d", 0.0814, 0.0267, 0.8064]], "relaxed_in": "r²SCAN", "starting_structure": "a measured one from the Crystallography Open Database", "before_relaxation": {"space_group": "Pnma", "cell": {"a": 8.48, "b": 5.398, "c": 6.958}, "sites": [["Pb", "4c", 0.1878, 0.25, 0.1672], ["S", "4c", 0.0638, 0.25, 0.6837], ["O", "4c", 0.1928, 0.25, 0.5474], ["O", "4c", 0.4079, 0.25, 0.9047], ["O", "8d", 0.0809, 0.0253, 0.809]]}}, "measured": ["Measured at an unlisted temperature: a = 8.480 Å, b = 5.398 Å and c = 6.958 Å (Antao, American Mineralogist, 2012; COD 9015524). The relaxed volume is 0.3% larger. In the measured cell, the relaxed fractional coordinates put every atom within 0.05 Å of its measured place."], "notes_on_the_results": {"notes": ["Relaxed PbSO₄: space group Pnma, 24 atoms in the primitive cell, 13.31 Å³ per atom, 6.31 g/cm³", "Neighbours: Pb has 10 O at 2.60 to 3.01 Å [2 more O at 3.29 Å]. S has 4 O (1 at 1.46, 1 at 1.48 and 2 at 1.49 Å). O1 has 1 S at 1.48 Å and 3 Pb (1 at 2.60 and 2 at 3.01 Å). O2 has 1 S at 1.46 Å and 1 Pb at 2.60 Å (S–O–Pb 161°). O3 has 1 S at 1.49 Å and 3 Pb (1 at 2.63, 1 at 2.75 and 1 at 2.95 Å).", "Formation energy: −1.586 eV per atom, from fcc Pb (space group Fm-3m), orthorhombic S₈ (space group Fddd) and O₂ molecules.", "Cohesive energy: 4.41 eV per atom, from free atoms. The elements' own are Pb 2.81, S 2.93, O 2.81. These all leave out spin–orbit coupling, which usually lowers a free atom's energy more than a bound one's, and so would probably lower the crystal's cohesive energy by up to about 0.24 eV per atom.", "Magnetism: no moments survive from a start with parallel spins.", "Band gap (r²SCAN): 4.69 eV, indirect, from a point near k = (0, 0.25, 0) to the zone-boundary point k = (0, 0.5, 0.5). The least direct gap is 4.93 eV, at the zone-boundary point k = (0, 0.5, 0.5). Spin–orbit coupling, which is left out, may narrow this gap. In our tests on 186 insulators with lead, pooled over methods from PBE and r²SCAN to hybrids and G₀W₀, it took 0.3 eV off the gap in the median, and up to 1.4. Here k is in the reciprocal axes of the conventional cell."]}, "run_times": {"this_calculation": ["VASP, r²SCAN single point (24 atoms, 16 k-points, spin-polarised, light settings): 6.5 min on 4 vCPUs (Intel Xeon).", "The learned potential PET-OMat, finite-difference Hessian to precondition DFT's relaxation, 2 runs (24 atoms): 10 s each on 4 vCPUs (Intel Xeon).", "VASP, r²SCAN relaxation, 2 runs (24 atoms): 5.8 min (16 k-points, 5 steps) and 20 min (72 k-points, 3 steps) on 16 vCPUs (AMD EPYC).", "VASP, r²SCAN single point with band energies (24 atoms, 36 k-points, bands at 80 k-points): 9.3 min on 16 vCPUs (AMD EPYC).", "Together these used 9.9 vCPU-hours."]}}